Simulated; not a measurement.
{"formula": "Nb6MoZn", "space_group": "I4/mmm", "property": "electric field gradients and quadrupole couplings", "method": {"name": "r²SCAN", "program": "dft", "known_error": "In our tests on 74 crystals, 83 quadrupole couplings of various elements lay typically 10% from the measured ones, and within 25% four times in five, though small ones can be far off."}, "notes": ["The gradients are for atoms at rest. Vzz is the tensor's principal value of largest size. A coupling is the size of eQVzz/h, for the isotope's tabulated quadrupole moment Q (Stone, IAEA, INDC(NDS)-0833, 2021). A site's number counts its element's sites in the structure's order."], "caution": "Some of these results are doubtful; see the notes after them.", "values": {"sites": {"Nb1": {"Vzz_1e21_V_per_m2": 2.45, "asymmetry": 0.0, "Vzz_axis": "along c", "isotope": "93Nb", "quadrupole_coupling_size_MHz": 19.0, "highest_NQR_line_MHz": 3.16}, "Nb2": {"Vzz_1e21_V_per_m2": -2.08, "asymmetry": 0.4, "Vzz_axis": "at right angles to c", "isotope": "93Nb", "quadrupole_coupling_size_MHz": 16.1, "highest_NQR_line_MHz": 2.65}, "Mo": {"Vzz_1e21_V_per_m2": -10.2, "asymmetry": 0.0, "isotope": "95Mo", "quadrupole_coupling_size_MHz": 5.4, "highest_NQR_line_MHz": 1.62}, "Zn": {"Vzz_1e21_V_per_m2": -0.85, "asymmetry": 0.0, "isotope": "67Zn", "quadrupole_coupling_size_MHz": 2.51, "highest_NQR_line_MHz": 0.752}}}, "structure": {"cell": {"a": 4.622, "c": 12.956}, "sites": [["Nb", "4e", 0, 0, 0.2494], ["Nb", "8g", 0, 0.5, 0.1233], ["Mo", "2a", 0, 0, 0], ["Zn", "2b", 0, 0, 0.5]], "relaxed_in": "r²SCAN", "starting_structure": "a calculated one from the Alexandria database"}, "ground_state": {"method": "r²SCAN", "program": "dft", "energy_above_hull_meV_per_atom": 98, "magnetic_order": "none"}, "notes_on_the_results": {"notes": ["By Löwdin's projections, Nb1's d orbitals hold 4.39 electrons, and dxy + dx²−y² − (dxz + dyz)/2 − dz² is 0.00, with z along the axis of Vzz; Nb2's d orbitals hold 4.38 electrons, and dxy + dx²−y² − (dxz + dyz)/2 − dz² is −0.01, with z along the axis of Vzz. These counts move charge from anions to cations, so they compare only between sites with like neighbours, and to about 0.03 electron. A positive imbalance makes Vzz more positive, but uneven p orbitals, which aren't counted, often outweigh it.", "At Mo and Zn, a coarser mesh of k-points may change the gradient by up to a quarter, or by 0.04 × 10²¹ V/m² where it is small."]}, "run_times": {"this_property": ["r²SCAN single point with electric field gradients (8 atoms, 3,087 k-points): 14 s on 16 vCPUs (Intel Xeon).", "r²SCAN single point with electric field gradients (8 atoms, 1,600 k-points): 33 s on 4 vCPUs (Intel Xeon).", "r²SCAN single point (8 atoms, 800 k-points): 29 s on 4 vCPUs (Intel Xeon).", "Together these used 7.9 vCPU-minutes."]}}